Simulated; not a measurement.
{"material": "bilayer TiNI", "family": "bilayers of layered halides, oxides and other crystals", "design": {"layer": "TiNI"}, "joint": "bilayer TiNI", "method": "Two layers in vacuum, at 0 K, with their atoms and lattice relaxed in r²SCAN+rVV10 (PAW, 500 eV, and 700 eV for the lattice). They are also pressed up to 1.2 Å closer and relaxed again, and the lower minimum is kept. Stiffnesses are those between the layers' centres of mass, with each plane of atoms free to move as a whole, and that for shear is the mean of two directions. The parted layers keep the joint's lattice. Where a crystal has two unlike gaps that alternate, only one is calculated. Band gaps are found on a k-mesh, where any spin–orbit shift is r²SCAN's, and any shift to HSE06 is interpolated from a mesh that may be coarser. Energies and forces have no spin–orbit coupling or dipole correction. No other stacking, magnetic order or charge-density wave is sought.", "check_against_measurements": {"summary": "The gap was compared with those of 43 bulk crystals (Crystallography Open Database), 36 of them with halogens outermost. On the 40 that gave a value it was 0.02 Å too wide on average, and 0.11 Å off in a change between two of them, against 1.0 Å for predicting none. Only three had gaps under 2 Å, which came out about 0.16 Å too narrow, and without them the error is 0.09 Å against 0.46. All but one had at most 8 atoms in a layer's cell, as only half of the list does. The comparison leaves out hydroxides, which are unchecked, and five layers with pnictogens outermost that had been compared earlier, one of which was 1.1 Å wider than its bulk crystal. The stiffnesses were compared with 13 crystals' each, nearly all from a bulk crystal's elastic constants or vibrations, which needn't be a bilayer's. A change in the shear stiffness was off by a factor of 2.3, against 2.7 for predicting none, and one in the normal stiffness by a factor of 2.6, which is no better than predicting none. Without that same pnictogen the factors are 1.5 and 1.9. The work of separation is unchecked.", "properties": {"gap between the layers": {"bar": "met", "least_change_taken_as_resolved": "0.35 Å"}}, "failed": {"normal stiffness": "an error in a change of 0.96 in the logarithm, against a bar of 0.25 and 0.88 for predicting no change"}}, "start": "The layers began as they lie in a measured crystal, of space group 59 (the Crystallography Open Database's entry 1537488; Juza and Heners, Zeitschrift für anorganische und allgemeine Chemie 332, 159, 1964). Their gap began at 3.31 Å. Once relaxed, they were pressed 1.2 Å closer and relaxed again, which led to the same energy, within 0.002 J/m².", "spins": "The calculation has no spin polarisation, since parallel spins didn't lower the energy of one layer, as it began, by over 5 meV a cell.", "k_mesh": [15, 14], "values": {"normal_stiffness_GPa_per_nm": 42.6, "breathing_mode_per_cm": 23.0, "breathing_mode_share_of_rigid_motion": 1.0, "shear_stiffness_GPa_per_nm": 16.2, "shear_modes_per_cm": [13.6, 14.7], "gap_between_outermost_nuclei_angstrom": 3.253, "nearest_atoms": "I–I", "nearest_distance_angstrom": 4.19, "work_of_separation_J_per_m2": 0.275, "rigid_pull_angstrom_and_J_per_m2": [[-0.359, 0.04], [-0.179, 0.0085], [0.001, 0.0], [0.181, 0.0064], [0.361, 0.0216], [0.541, 0.0415], [0.721, 0.0633], [0.901, 0.0851], [1.081, 0.1058]], "one_layer_as_it_lies_in_the_joint": {"method": "HSE06 plus r²SCAN's spin–orbit shift", "band_gap_eV": 0.6}, "bilayer": {"method": "HSE06 plus r²SCAN's spin–orbit shift", "band_gap_eV": 0.54}}, "structure_before_relaxing": {"lattice_angstrom": [[3.515, 0.0, 0.0], [0.0, 3.941, 0.0], [0.0, 0.0, 29.16]], "symbols": ["Ti", "Ti", "N", "I", "N", "I", "Ti", "Ti", "N", "I", "N", "I"], "positions_angstrom": [[0.0, 0.0, 10.819], [1.758, 1.97, 9.386], [1.758, 0.0, 9.834], [1.758, 0.0, 12.923], [0.0, 1.97, 10.371], [0.0, 1.97, 7.282], [0.0, 0.0, 19.774], [1.758, 1.97, 18.341], [1.758, 0.0, 18.789], [1.758, 0.0, 21.878], [0.0, 1.97, 19.326], [0.0, 1.97, 16.237]], "layer": [0, 0, 0, 0, 0, 0, 1, 1, 1, 1, 1, 1]}, "structure": {"lattice_angstrom": [[3.52, 0.0, 0.0], [0.0, 3.9279, 0.0], [0.0, 0.0, 29.16]], "symbols": ["Ti", "Ti", "N", "I", "N", "I", "Ti", "Ti", "N", "I", "N", "I"], "positions_angstrom": [[0.0, 0.0, 10.761], [1.76, 1.964, 9.357], [1.76, 0.0, 9.751], [1.76, 0.0, 12.953], [0.0, 1.964, 10.367], [0.0, 1.964, 7.166], [0.0, 0.0, 19.802], [1.76, 1.964, 18.398], [1.76, 0.0, 18.792], [1.76, 0.0, 21.993], [0.0, 1.964, 19.408], [0.0, 1.964, 16.206]], "layer": [0, 0, 0, 0, 0, 0, 1, 1, 1, 1, 1, 1]}, "run_times": ["r²SCAN+rVV10 single points (6 atoms): 17 s on 4 vCPUs (AMD EPYC).", "r²SCAN+rVV10 single points (6 atoms): 12 s on 16 vCPUs (AMD EPYC).", "r²SCAN+rVV10 relaxation of the lattice in the DFT code, 2 runs (12 atoms): 79 to 112 s each on 16 vCPUs (AMD EPYC).", "r²SCAN+rVV10 relaxation (12 atoms): 10 s on 16 vCPUs (AMD EPYC).", "r²SCAN+rVV10 relaxation, 2 runs (6 atoms): 66 to 67 s each on 4 vCPUs (AMD EPYC).", "r²SCAN+rVV10 single points, 7 runs (12 atoms): 51 to 348 s each on 16 vCPUs (AMD EPYC).", "r²SCAN+rVV10 band edges, 4 runs (6 to 12 atoms): 5 to 12 s each on 16 vCPUs (AMD EPYC).", "r²SCAN spin–orbit band edges, 2 runs (6 to 12 atoms): 42 to 97 s each on 16 vCPUs (AMD EPYC).", "HSE06 band edges, 2 runs (6 to 12 atoms): 31 to 268 s each on 16 vCPUs (AMD EPYC, Intel Xeon)."]}